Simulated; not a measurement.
{"formula": "C20H17N3O3", "space_group": "P1", "property": "band gap", "method": {"name": "HSE06, without phonons or spin–orbit coupling, but for the values that name the coupling", "program": "dft", "known_error": "In our tests on crystals of molecules or rare-gas atoms, HSE06's gap was 2 to 4.6 eV narrower than our G₀W₀'s and 3.8 narrower than one measured band gap, though 0.3 above one edge of absorption."}, "notes": ["HSE06's band edges were sought on its k-mesh, at points where the ground state's bands lie at or near their edges, and where its own levels pointed to a narrower gap. So a place that symmetry doesn't fix is usually taken from those bands, and is only rough.", "Coordinates of k are in the reciprocal axes of the conventional cell."], "values": {"band_gap_eV": 4.16, "gap_type": "indirect, but nearly direct", "valence_top_at": "zone-boundary point k = (0, 0, 0.5)", "conduction_bottom_at": "near k = (0.2, 0.42, 0.66)", "least_direct_gap_eV": 4.17, "least_direct_gap_at": "zone-boundary point k = (0, 0.5, 0.5)", "band_gap_with_spin_orbit_eV": 4.16}, "structure": {"cell": {"a": 5.413, "b": 8.821, "c": 9.292, "alpha": 68.12, "beta": 79.55, "gamma": 82}, "sites": [["C", "1a", 0, 0, 0], ["C", "1a", 0.0194, 0.1778, 0.5335], ["C", "1a", 0.1089, 0.2613, -0.0042], ["C", "1a", 0.1073, 0.6894, 0.535], ["C", "1a", 0.134, 0.6894, 0.3832], ["C", "1a", 0.2113, 0.9865, 0.8944], ["C", "1a", 0.271, 0.7725, 0.5732], ["C", "1a", 0.3204, 0.2471, 0.8903], ["C", "1a", 0.3204, 0.7738, 0.2697], ["C", "1a", 0.3717, 0.1115, 0.8418], ["C", "1a", 0.4539, 0.861, 0.4598], ["C", "1a", 0.4765, 0.864, 0.306], ["C", "1a", 0.6031, 0.2211, 0.2283], ["C", "1a", 0.6027, 0.3679, 0.4094], ["C", "1a", 0.6715, 0.952, 0.1864], ["C", "1a", 0.6967, 0.3965, 0.5255], ["C", "1a", 0.7159, 0.2441, 0.3545], ["C", "1a", 0.9066, 0.3013, 0.5879], ["C", "1a", 0.9241, 0.1487, 0.4175], ["C", "1a", 0.9527, 0.1332, 0.0512], ["H", "1a", -0.0397, 0.6248, 0.6237], ["H", "1a", 0.0113, 0.6212, 0.3541], ["H", "1a", 0.0684, 0.3652, 0.0342], ["H", "1a", 0.1821, 0.1032, 0.5818], ["H", "1a", 0.2522, 0.8813, 0.8584], ["H", "1a", 0.2565, 0.7675, 0.6925], ["H", "1a", 0.3457, 0.7711, 0.1524], ["H", "1a", 0.4503, 0.3424, 0.8463], ["H", "1a", 0.4108, 0.1845, 0.2711], ["H", "1a", 0.5417, 0.1034, 0.7622], ["H", "1a", 0.44, 0.4419, 0.3604], ["H", "1a", 0.5828, 0.9229, 0.4918], ["H", "1a", 0.5946, 0.3372, 0.129], ["H", "1a", 0.6062, 0.4929, 0.5675], ["H", "1a", 0.8032, 0.7799, 0.0721], ["H", "1a", 0.9811, 0.3228, 0.6787], ["H", "1a", 1.0123, 0.0505, 0.3773], ["O", "1a", 0.6516, 0.5446, 0.8684], ["O", "1a", 0.7453, 0.7941, 0.8118], ["O", "1a", 0.7751, 0.6121, 0.0448], ["N", "1a", 0.7231, 0.6513, 0.9056], ["N", "1a", 0.743, 0.1003, 0.1656], ["N", "1a", 0.8196, 0.8924, 0.0848]], "relaxed_in": "r²SCAN+rVV10", "starting_structure": "a measured one from the Crystallography Open Database"}, "ground_state": {"method": "r²SCAN+rVV10", "program": "dft", "energy_above_hull_meV_per_atom": 275, "band_gap_eV": 3.16, "magnetic_order": "none"}, "notes_on_the_results": {"notes": ["Spin–orbit coupling doesn't change the gap in r²SCAN on this structure, and so is taken not to change HSE06's.", "The remaining notes are on the crystal's structure and ground state.", "Its volume ends 10% smaller than in the measured structure from which it began. The calculation leaves out thermal and zero-point expansion."]}, "run_times": {"this_property": ["HSE06 single point with band energies (43 atoms, 18 k-points, bands at 10 k-points): 41 s on 16 vCPUs (AMD EPYC).", "r²SCAN single point, 2 runs (43 atoms): 10 s (30 k-points) and 21 s (112 k-points) on 16 vCPUs (AMD EPYC).", "r²SCAN single point with band energies, 2 runs (43 atoms, 30 k-points): 20 s (bands at 84 k-points) and 24 s (bands at 113 k-points) on 16 vCPUs (AMD EPYC).", "r²SCAN+SOC single point with band energies (43 atoms, 30 k-points, with a search for the band edges over many further k-points): 1.7 min on 16 vCPUs (AMD EPYC).", "Together these used 59 vCPU-minutes.", "Of these, the runs added for a study of the band edges with spin–orbit coupling (methods run: r²SCAN, r²SCAN+SOC) used 48 vCPU-minutes.", "A calculation may also rest on runs that weren't added for it."]}}